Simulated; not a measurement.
{"formula": "LiAsSe2", "space_group": "Cc", "property": "piezoelectric response", "method": {"name": "r²SCAN, from the Berry phases and stresses of strained cells, the Born charges and the vibrations at Γ, at 0 K", "program": "dft", "known_error": "In our tests of r²SCAN on three crystals like wurtzite, d₃₃ was 2 to 20% from the measured one, and a soft crystal's coefficients, or those whose electrons' and atoms' parts largely cancel, can be much further off."}, "notes": ["The coefficients are the independent ones of one domain, in Voigt's notation, with x along a and y in the plane of a and b. e is for a held strain, and d for a free crystal. Both change sign in the inverted crystal."], "caution": "Some of these results are doubtful; see the notes after them.", "structure": {"cell": {"a": 12.48, "b": 5.612, "c": 5.637, "beta": 112.72}, "sites": [["Li", "4a", 0, 0.2323, 0], ["As", "4a", 0.2155, 0.283, 0.6711], ["Se", "4a", 0.0136, 0.2634, 0.5193], ["Se", "4a", 0.2574, 0.2869, 0.2768]], "relaxed_in": "r²SCAN", "starting_structure": "a measured one from the Crystallography Open Database"}, "values": {"largest_longitudinal_e_C_per_m2": 0.4, "largest_longitudinal_d_pC_per_N": 13.4, "largest_shear_d_pC_per_N": 23.6, "size_of_hydrostatic_d_pC_per_N": 6.8, "largest_longitudinal_g_mV_m_per_N": 97.5, "largest_thickness_coupling_k2_percent": 3.0, "largest_shear_thickness_coupling_k2_percent": 4.2, "largest_clamped_film_e31f_C_per_m2": 0.28, "largest_harvesting_figure_GPa": 0.51, "e_C_per_m2": {"e11": -0.23, "e12": 0.0, "e13": 0.1, "e15": -0.02, "e24": -0.24, "e26": -0.09, "e31": 0.08, "e32": -0.05, "e33": -0.39, "e35": -0.15}, "d_pC_per_N": {"d11": -6.1, "d12": 0.4, "d13": 4.0, "d15": 0.8, "d24": -21.6, "d26": -7.4, "d31": 5.4, "d32": 0.2, "d33": -12.3, "d35": -13.2}, "elastic_constants_GPa": {"C11": 46.7, "C12": 7.9, "C13": 13.5, "C22": 48.8, "C23": 7.8, "C33": 46.2, "C44": 11.2, "C55": 19.1, "C66": 12.6, "C15": 0.6, "C25": 0.8, "C35": -8.0, "C46": 0.0}}, "ground_state": {"method": "r²SCAN", "program": "dft", "energy_above_hull_meV_per_atom": 0, "magnetic_order": "none"}, "notes_on_the_results": {"notes": ["The longitudinal e is largest in size along (x, y, z) = (0.17, 0.00, 0.99), at −0.40 C/m². Of that, +0.21 comes from the electrons with the atoms held, and −0.61 from the atoms' shifts.", "A plate's most nearly longitudinal thickness vibration has a coupling k² of up to 3.0%, with the plate's normal along (x, y, z) = (0.35, 0.35, 0.87). Along it, the static permittivity with the cell held is 14.2, and the stiffness against stretching is 37 GPa. A shear thickness vibration's k² is up to 4.2%, with the normal along (x, y, z) = (−0.42, 0.00, 0.91). Its motion is along (x, y, z) = (0.88, 0.00, 0.47), with an e of 0.31 C/m² in size and a stiffness at zero field of 13.1 GPa. The static permittivity along that normal is 18.6.", "In a film that its substrate holds in the plane, the transverse coefficient e₃₁,f, which is the charge on its faces for a stretch in the plane, is up to 0.28 C/m² in size, with the film's normal along (x, y, z) = (−0.84, 0.00, 0.55). With that normal, e₃₁,f is −0.28 C/m² for a stretch along (x, y, z) = (0.55, 0.00, 0.84), against −0.06 for one across that. Of the −0.28, −0.35 comes from the electrons with the atoms held, and +0.07 from the atoms' shifts, to which the vibration at 282 cm⁻¹ (54% As and 46% Se, by kinetic energy) gives +0.24. The harvesting figure e₃₁,f²/ε is up to 0.51 GPa, with the normal along (x, y, z) = (−0.87, 0.00, 0.50), where the film's relative permittivity is 17.0.", "In size, the largest longitudinal d is 13.4 pC/N, along (x, y, z) = (0.18, 0.44, 0.88). The largest voltage coefficient g of a plate with electrodes on its faces, which is d over the free crystal's permittivity, both along its normal, is 97.5 mV m/N, along (x, y, z) = (0.33, 0.33, 0.88). The largest shear coefficient of any cut is 23.6 pC/N in size, with the field along (x, y, z) = (−0.47, 0.00, 0.88), and the shear in a plane that contains the field. The hydrostatic coefficient, which is the polarisation that an equal pressure on all sides gives, is 6.8 pC/N in size.", "A run warned that its k-mesh is coarse for the Berry phase, since the states at two neighbouring points overlap by only 0.80. So e and the figures that follow from it may be off, by an amount that we haven't tested.", "The remaining notes are on the crystal's structure and ground state.", "Learned potentials relaxed some other structures of this formula and put them higher, and DFT didn't calculate them, so one may still be lower.", "At its size, the gap in r²SCAN is typically 20 to 40% too narrow, by our tests, and can be under half the real one."]}, "run_times": {"this_property": ["r²SCAN DFPT Γ-point phonons, permittivity and Born charges with their ground state (8 atoms, 128 k-points, 432-point k-mesh for the density and further k-points of its own for the field's response): 2.6 min on 16 vCPUs (AMD EPYC).", "r²SCAN single point with Berry-phase polarisation, 9 runs (8 atoms, 6×6×6 k-mesh): 25 to 36 s each on 4 vCPUs (AMD EPYC), summing to 4.4 min.", "Together these used 59 vCPU-minutes."]}}